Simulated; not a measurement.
{"property": "XPS core-level shifts at a defect", "host": "zinc-blende GaAs", "formula": "GaAs", "space_group": "F-43m", "defect": "Mg on a site of Ga next to S on a site of As", "symbol": "Mg_Ga–S_As(0)", "charge": 0, "series": ["Core-level shifts of Mg in zinc-blende GaAs", "Core-level shifts of S in zinc-blende GaAs", "Core-level shifts of the host's atoms around a guest on a site of Ga next to S on a site of As in zinc-blende GaAs"], "method": "Every value is calculated by DFT, and not measured, in the plane-wave PAW program VASP 6.6.1. The cell has 216 sites, on a lattice from r²SCAN in our DFT code, with one mean-value k-point, a cutoff of 410 eV, a finer grid for the density than usual and the PAW files As_GW, Ga_GW, Mg_GW and S_GW. The start is the lowest state of this charge in an earlier search of many sites, shapes and spins, in r²SCAN and HSE06. Its relaxation is in the meta-GGA r²SCAN, as a closed shell. That state's bonds, charges and core levels are used to choose at most three atoms, within 5.5 Å of the defect. On that structure, r²SCAN, the screened hybrid HSE06 and the GGA PBEsol give each one's binding energy as the difference of two total energies (ΔSCF), without and with a whole core hole. Its electron leaves the cell, the valence electrons relax, and the atoms and the other core electrons are held. The hole has no spin, and there is no spin–orbit coupling. Such an energy holds a constant of the PAW file, so only its shift is given, from a reference in the same supercell. Our own code aligns each cell with the perfect one by its far atoms' core levels, and takes out the potential of a charged defect's images, as Kumagai and Oba's point charges (Phys. Rev. B 89, 195205) in the crystal's calculated static permittivity. Bader charges are from critic2, with the smooth valence density summed in the whole density's basins, so they can differ from all-electron ones. The warm-ups start from neutral atoms' density, which in a charged cell draws a harmless warning from VASP's mixer (BRMIX).", "definitions": "A positive shift is to a higher binding energy. It's that between two peaks of one sample, with one Fermi level, in the limit of few defects. A defect that moves the Fermi level also moves all the peaks together, which isn't counted. A charged defect's own potential is counted, with no screening by free carriers or by a nearby defect of the other sign. The initial-state part is from the Kohn–Sham core level in the ground state, and the screening part is the rest, which is negative where the electrons screen the hole better than at the reference. The final state is the one that an SCF with a closed shell reached, and there are no satellites, widths or intensities. Few atoms lie beside a dilute defect, so a shift doesn't show that its peak could be seen. A small v is a vacancy.", "lab_check": "This method missed its lab check, whose mark was a mean miss of 25%. On 36 shifts of a host's atom with one or two known bonds changed, r²SCAN's mean miss was 0.63 eV, or 56% of the measured shifts' mean size (59% in HSE06 and 52% in PBEsol). Of the 34 that were measured at 0.3 eV or more, it gave 33 the right sign and 1 almost no shift, but it gave the smaller shift of Si–H in silicon the wrong sign. All are lines of O, C, Si, Ge or As, so no metal's line was checked, and none was measured at a lone defect in a bulk crystal. They are of the same bond at a surface, at an interface or in a film, where its strain, screening and charge differ. Our shift was too large in 13 of the 14 where our defect was charged (mostly O–H), and too small in 15 of the 22 where it was neutral. On 6 shifts between two forms of a guest, mostly in heavily doped or implanted samples, r²SCAN's mean miss was 2.55 eV (89%), with every sign right. Most of that miss is from two shifts in SiO₂ between forms of opposite charge, which it made about 2.5 times too large.", "known_error": "In our tests in r²SCAN, a cell about twice as large moved 35 shifts at 16 charged defects by a mean 0.02 eV (1.5% of their mean size) and at most 0.08, and 12 shifts at 6 neutral ones by a mean 0.04 eV (6%) and at most 0.15, at a deep defect in silicon. A cutoff of 600 eV with harder PAW files for the light elements moved 20 shifts by a mean 0.01 eV (0.7%). Like atoms' core levels in the perfect cells differ by up to 0.04 eV, and mostly by under 0.01, so a shift of under 0.1 eV means little. Searching 61 defects again, with three times the random moves, found a lower state at 7 of their 183 stable charges (4%).", "notes": ["With one k-point, atoms that should be alike beside a deep defect in silicon can differ in their places and shifts, and the most shifted of them is the one given. This host's narrow gap probably gives it the same error.", "In our test on one pair of gas molecules, the frozen core of this PAW file for Mg made the Mg 2p shift 13% larger than all-electron ΔSCF's in PySCF.", "In our tests on a few gas molecules, the frozen core of this PAW file for S made S 2p shifts about 6% larger than all-electron ΔSCF's in PySCF.", "This PAW file for As freezes the shallow 3d shell that holds the hole, which can put its shifts off, above all beside O or F. "], "lines": [{"line": "Mg 2p", "atom": "Mg1", "which": "the defect's own Mg", "neighbours_in_r²SCAN": "1 S at 2.49 Å and 3 As at 2.55 Å", "Bader_charge_in_r²SCAN_e": 1.55, "against": "the line of Mg_Ga(-1) in the same crystal", "shift_eV": {"r²SCAN": 0.79, "HSE06": 0.8, "PBEsol": 0.72}, "agreement_between_methods": "The three methods agree on the sign. They span 0.08 eV, or 10% of their mean size.", "parts_in_r²SCAN_eV": {"initial_state": 0.69, "screening": 0.1}, "alignment_and_images_included_in_r²SCAN_eV": 0.17, "reference_sites_in_r²SCAN": [{"neighbours": "4 As at 2.54 Å", "Bader_charge_e": 1.53}]}, {"line": "S 2p", "atom": "S2", "which": "the defect's own S", "neighbours_in_r²SCAN": "3 Ga at 2.45 Å and 1 Mg at 2.49 Å", "Bader_charge_in_r²SCAN_e": -1.04, "against": "the line of S_As(+1) in the same crystal", "shift_eV": {"r²SCAN": -0.37, "HSE06": -0.39, "PBEsol": -0.36}, "agreement_between_methods": "The three methods agree on the sign. They span 0.03 eV, or 8% of their mean size.", "parts_in_r²SCAN_eV": {"initial_state": -0.56, "screening": 0.19}, "alignment_and_images_included_in_r²SCAN_eV": -0.18, "reference_sites_in_r²SCAN": [{"neighbours": "4 Ga at 2.48 to 2.49 Å", "Bader_charge_e": -0.87}]}, {"line": "As 3d", "atom": "As7", "which": "the As whose bonds the defect changes most, or one of several such, which is on or near a site of its own, 2.5 Å from the nearest part of the defect", "neighbours_in_r²SCAN": "3 Ga at 2.42 to 2.43 Å and 1 Mg at 2.55 Å", "Bader_charge_in_r²SCAN_e": -0.93, "against": "the line of As in the perfect crystal", "shift_eV": {"r²SCAN": -0.43, "HSE06": -0.44, "PBEsol": -0.39}, "agreement_between_methods": "The three methods agree on the sign. They span 0.05 eV, or 12% of their mean size.", "parts_in_r²SCAN_eV": {"initial_state": -0.52, "screening": 0.09}, "alignment_and_images_included_in_r²SCAN_eV": -0.01, "reference_sites_in_r²SCAN": [{"neighbours": "4 Ga at 2.45 Å", "Bader_charge_e": -0.67}]}], "structure_in_r²SCAN": {"shape": "One Mg lies on a 4-fold site of Ga, with 1 S at 2.49 Å and 3 As at 2.55 Å. One S lies on a 4-fold site of As, with 3 Ga at 2.45 Å and 1 Mg at 2.49 Å. Those two atoms are 2.49 Å apart.", "largest_force_eV_per_Å": 0.02, "triplet_above_the_closed_shell_at_this_structure_and_k_point_eV": 1.52, "nearest_and_most_shifted_atoms": {"columns": "atom, x, y and z (Å from the defect's middle), Bader charge (e), and initial-state shift (eV; As 3d, Ga 2p, Mg 2p and S 2p) from its own site in the perfect crystal, or for one of the defect's own atoms from its reference. The initial-state shifts of Ga are rough here, with the d shell frozen, which has moved them by up to 0.6 eV, or more than their size", "rows": ["Mg1 0.719 -0.719 0.721 +1.55 +0.69", "S2 -0.718 0.719 -0.721 -1.04 -0.56", "Ga3 -2.063 2.065 0.815 +0.75 +0.47", "Ga4 0.818 2.068 -2.066 +0.75 +0.47", "Ga5 -2.068 -0.817 -2.067 +0.75 +0.48", "As6 2.241 0.644 2.240 -0.93 -0.52", "As7 -0.646 -2.240 2.241 -0.93 -0.52", "As8 2.241 -2.240 -0.642 -0.93 -0.52", "As9 -0.623 3.453 -3.452 -0.66 +0.10", "As10 -3.453 0.624 -3.454 -0.66 +0.10", "As11 -3.453 3.452 -0.623 -0.66 +0.10", "As12 2.220 0.586 -3.420 -0.67 +0.08", "As13 -0.585 -2.220 -3.420 -0.67 +0.08", "As14 -3.420 0.586 2.219 -0.67 +0.08", "As15 2.222 3.422 -0.585 -0.67 +0.08", "As16 -3.422 -2.221 -0.586 -0.67 +0.08", "Ga17 0.854 2.020 3.662 +0.67 -0.11", "Ga18 -2.020 -0.852 3.663 +0.67 -0.11"]}, "references": {"Mg_Ga(-1)": "One Mg lies on a 4-fold site of Ga, with 4 As at 2.54 Å.", "S_As(+1)": "One S lies on a 4-fold site of As, with 4 Ga at 2.48 to 2.49 Å."}, "primitive_cell_Å": ["2.8340 -2.8341 0.0000", "-2.8340 0.0000 -2.8340", "2.8340 2.8341 0.0000"], "supercell_matrix": [[3, 6, 3], [3, 0, 3], [3, 0, -3]], "nearest_image_Å": 17}, "run_times": ["r²SCAN relaxation in VASP, with core levels and a triplet's single point, 3 runs (216 atoms): 1,041 to 1,499 s each on 16 vCPUs (AMD EPYC).", "r²SCAN relaxation of the perfect cell in VASP, with core levels (216 atoms): 655 s on 16 vCPUs (AMD EPYC).", "r²SCAN single point in VASP, and its Bader charges in critic2, 4 runs (216 atoms): 976 to 1,163 s each on 16 vCPUs (AMD EPYC, Intel Xeon).", "r²SCAN single points without a core hole and with each, in VASP, from a semilocal warm-up, 4 runs (216 atoms): 796 to 1,620 s each on 16 vCPUs (AMD EPYC, Intel Xeon).", "HSE06 single point without a core hole, in VASP, from a semilocal warm-up, 4 runs (216 atoms): 1,531 to 2,429 s each on 16 vCPUs (AMD EPYC, Intel Xeon).", "HSE06 single point with a core hole, in VASP, from a semilocal warm-up, 6 runs (216 atoms): 2,039 to 2,770 s each on 16 vCPUs (AMD EPYC, Intel Xeon).", "PBEsol single points without a core hole and with each, in VASP, from a semilocal warm-up, 4 runs (216 atoms): 564 to 884 s each on 16 vCPUs (AMD EPYC, Intel Xeon).", "PBEsol single point without a core hole, in VASP, from a semilocal warm-up (216 atoms): 140 s on 16 vCPUs (Intel Xeon)."]}